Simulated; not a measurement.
{"formula": "KAlS2", "space_group": "C2/c", "property": "refractive index and optical absorption", "method": {"name": "r²SCAN+rVV10 by independent particles, moved to HSE06's gap, without excitons, local fields, phonons or spin–orbit coupling", "program": "dft", "known_error": "In our tests on 54 crystals with direct gaps over 1.2 eV, it missed the refractive index measured below the gap by 3% on average, while Abbe numbers were about a quarter too high, and absorption near the edge was often only half the measured."}, "notes": ["The remaining notes are on the crystal's structure and ground state.", "The gap in r²SCAN+rVV10 is typically 20 to 30% too narrow, by our tests."], "caution": "The crystal's structure or ground state is in some doubt; see the notes after the results.", "structure": {"cell": {"a": 7.625, "b": 10.708, "c": 5.774, "beta": 118.62}, "sites": [["K", "4e", 0, 0.1373, 0.25], ["Al", "4e", 0, 0.5074, 0.25], ["S", "8f", 0.1894, 0.3901, 0.1299]], "relaxed_in": "r²SCAN+rVV10", "starting_structure": "a calculated one, made by putting other elements into a structure from the Materials Project or the Crystallography Open Database and relaxing it with the learned potential PET-OMat"}, "values": {"refractive_index_at_long_wavelengths": 1.91, "electronic_permittivity": 3.66, "refractive_index_at_589_nm": 1.96, "refractive_index_at_589_nm_by_polarisation": {"along b": 1.93, "nearly perpendicular to the bc plane": 1.95, "at 7° from c": 2.02}, "birefringence_at_long_wavelengths": 0.082, "birefringence_at_589_nm": 0.09, "abbe_number": 27, "onset_of_direct_absorption_at_1_per_μm_eV": 5.02, "onset_above_band_gap_eV": 0.43, "onset_of_direct_absorption_at_10_per_μm_eV": 5.49, "direct_absorption_at_589_nm_per_μm": 0, "efficiency_of_an_ideal_solar_cell_0.5_μm_thick_by_direct_absorption_percent": 0.0}, "ground_state": {"method": "r²SCAN+rVV10", "program": "dft", "energy_above_hull_meV_per_atom": 47, "magnetic_order": "none"}, "notes_on_the_results": {"notes": ["Every transition is moved up by 0.55 eV, which makes the least direct gap 4.60 eV, as in HSE06. That is also its band gap, to within 0.02 eV.", "The transition across r²SCAN+rVV10's least direct gap, at Γ, is forbidden or nearly so: its Kane energy 2|p|²/m is under 0.01 eV. The first transition at that point whose mean Kane energy is 1 eV or more lies 0.37 eV higher.", "Direct absorption that is under 1 per μm, but can still matter in a thick piece, begins at the least direct gap of 4.60 eV.", "Some polarisation reaches 1 per μm at 4.98 eV, and at 5.34 eV all of them do, a spread of 0.37 eV. The first polarisation lies at 13° from a and the last nearly perpendicular to the ab plane, 71° apart.", "Up to 12 eV, the mean ε₂, smoothed by 0.1 eV, has a peak of 7.6 at 7.9 eV.", "The onsets share the error of HSE06's gap. In our tests on crystals other than halides to which it gave 4 to 6 eV, HSE06 missed 14 measured band gaps by 0.4 eV on average, nearly always too narrow, and 28 edges of absorption by as much, either way.", "The remaining notes are on the crystal's structure and ground state.", "The crystal lies 47 meV per atom above another structure of this formula, one from Alexandria in space group C2/c too but with its atoms arranged differently."]}, "run_times": {"this_property": ["HSE06 single point with band energies (8 atoms, 36 k-points, bands at 6 k-points): 12 s on 16 vCPUs (Intel Xeon).", "r²SCAN+rVV10 single point with independent-particle optics (8 atoms, 96 k-points, 48-point k-mesh for the optics, 62 bands, k·p interpolation between the k-points): 41 s on 4 vCPUs (Intel Xeon).", "r²SCAN+rVV10 single point with independent-particle optics (8 atoms, 96 k-points, 1 k-point for the optics, 20 empty bands): 20 s on 4 vCPUs (Intel Xeon).", "Together these used 7.3 vCPU-minutes."]}}